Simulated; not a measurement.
{"formula": "Tl2HgAuCl6", "space_group": "C2/m", "property": "effective masses", "method": {"name": "r²SCAN+rVV10 without spin–orbit coupling or phonons, as the bare bands' conductivity masses, averaged over each edge's carriers at 300 K", "program": "The DFT code and BoltzTraP2 26.3.1"}, "notes": ["A carrier's mass is the harmonic mean over directions.", "The distance to the next band is the least at one k-point, among the states within 0.1 eV of the edge.", "The masses are averaged over magnetic domains.", "Spin–orbit coupling on its heavy atoms can change the masses markedly.", "The moments are held in their order, which a real crystal may have lost at 300 K. Another order, even of nearly the same energy, can halve or double a heavy mass.", "Values are capped at 50 mₑ. A heavier mass is only rough, and the interpolation's noise can make it far too light.", "The remaining notes are on the crystal's structure and ground state.", "Without a U, the gap in r²SCAN+rVV10 of a compound with moments on an open d shell can be several times too narrow.", "r²SCAN+rVV10 can choose the wrong magnetic order, or give one to a crystal that really has none."], "caution": "Some of these results are doubtful; see the notes after them.", "structure": {"cell": {"a": 11.563, "b": 6.943, "c": 8.02, "beta": 118.75}, "sites": [["Tl", "4i", 0.2168, 0, 0.7042], ["Hg", "2a", 0, 0, 0], ["Au", "2d", 0, 0.5, 0.5], ["Cl", "4i", 0.229, 0, 0.1222], ["Cl", "8j", 0.053, 0.2535, 0.3325]], "relaxed_in": "r²SCAN+rVV10", "starting_structure": "a calculated one from the Alexandria database"}, "values": {"electron_mass_mₑ": 5.3, "electron_masses_by_direction_mₑ": {"along b": 2.5, "at 3° from c": 6.8, "at 3° from the normal to the bc plane": "over 50"}, "electron_density_of_states_mass_mₑ": 9.2, "effective_density_of_conduction_states_at_300_K_per_cm3": 7e+20, "distance_to_the_next_conduction_band_of_its_spin_eV": 1.24, "hole_mass_mₑ": 7.2, "hole_masses_by_direction_mₑ": {"at 4° from c": 3.4, "along b": 11, "at 4° from the normal to the bc plane": 33}, "hole_density_of_states_mass_mₑ": 7.0, "effective_density_of_valence_states_at_300_K_per_cm3": 4.7e+20, "distance_to_the_next_valence_band_of_its_spin_eV": 1.01}, "ground_state": {"method": "r²SCAN+rVV10", "program": "dft", "energy_above_hull_meV_per_atom": 45, "magnetic_order": "antiferromagnetic"}, "notes_on_the_results": {"notes": ["Electrons: 2.46 mₑ along b, 6.79 at 3° from c and 78 at 3° from the normal to the bc plane, with a harmonic mean of 5.29. Their density-of-states mass, with all bands and valleys, is 9.18 mₑ. At the edge's own wavevector, the next band of its spin lies 1.99 eV higher. Among the states within 0.1 eV of the edge, that vertical distance falls to about 1.24 eV.", "The gap of these bands, 0.65 eV, is well under HSE06's, 1.52, so their edges may be other states than the real ones, or have other shapes.", "The magnetic cell is twice as large as the crystal's primitive cell. That folds the bands, so the next band can be the same one, brought from another wavevector."], "on_the_method": {"known_error": "We have no test on magnets or on bands as narrow as its electrons' and holes', whose masses depend strongly on the functional, and whose real carriers often hop as small polarons."}}, "run_times": {"this_property": ["r²SCAN+rVV10 single point with band energies, 6 runs (20 atoms, 72 k-points, spin-polarised): from 32 s (bands at 1 k-point) to 3.2 min (bands at 320 k-points) on 16 vCPUs (Intel Xeon), summing to 10 min.", "BoltzTraP2, band interpolation and Boltzmann transport (20 atoms, 4 bands, 481 irreducible k-points): 4 s on 4 vCPUs (AMD EPYC).", "Together these used 2.7 vCPU-hours."]}}